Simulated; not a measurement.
{"formula": "FeIrCl6", "space_group": "P-31c", "property": "magnetic ground state among collinear orders", "method": {"name": "r²SCAN+U+rVV10 (U = 2.5 eV on Fe)", "program": "dft", "known_error": "On oxides and halides with a U in our tests, it told rightly whether a magnet has a net moment or is an antiferromagnet in 158 of 184, missed measured ordered moments by 0.3 μB on average, and gave an order to 10 of 11 that really have none. Its competing phases and elements may have used any of our builds. Put on one zero, their energies agreed within 0.13 meV per atom in nine of ten, but about one magnetic run in fifty ended in another state."}, "notes": ["The moments are spins alone, and a site's is that within a sphere whose radius is about 0.4 of its atom's shortest bond.", "The values with spin–orbit coupling rest on a further run, with no atom moved and the spins started along c. All the others leave it out.", "In our tests on five chlorides and bromides, the gap in r²SCAN with a U was up to 1.5 eV too narrow.", "With spin–orbit coupling a gap in r²SCAN+U+rVV10 is usually too narrow, so it needn't be nearer the real one than the gap without."], "caution": "Some of these results are doubtful; see the notes after them.", "values": {"magnetic_order": "antiferromagnetic", "kind_of_order_is_decided_in_this_method": true, "net_moment_μB_per_formula_unit": 0.0, "site_moments_μB": {"Fe": [4.03, -4.03], "Ir": [0.06, -0.06], "Cl": [0.1, -0.1]}, "with_spin_orbit": {"sizes_of_spin_moments_μB": {"Fe": 4.03}}, "without_it_on_the_same_k_points": {"sizes_of_spin_moments_μB": {"Fe": 4.03}}, "list_of_orders": [{"order": "the ground state's order (spins opposed in all of the Fe–Fe pairs at 5.72 Å and none at 6.02 Å)", "energy_meV_per_magnetic_atom": -4.3}, {"order": "spins opposed in none of the Fe–Fe pairs at 5.72 Å and 2/3 at 6.02 Å", "energy_meV_per_magnetic_atom": -3.3}, {"order": "spins opposed in half of the Fe–Fe pairs at 5.72 Å and 2/3 at 6.02 Å", "energy_meV_per_magnetic_atom": -2.9}, {"order": "spins opposed in all of the Fe–Fe pairs at 5.72 Å and 2/3 at 6.02 Å", "energy_meV_per_magnetic_atom": -2.4}, {"order": "parallel spins", "energy_meV_per_magnetic_atom": 0}]}, "structure": {"cell": {"a": 6.015, "c": 11.417}, "sites": [["Fe", "2a", 0, 0, 0.25], ["Ir", "2c", "1/3", "2/3", 0.25], ["Cl", "12i", 0.0201, 0.3398, 0.1325]], "relaxed_in": "r²SCAN+U+rVV10 (U = 2.5 eV on Fe)", "starting_structure": "a calculated one, made by putting other elements into a structure from the Materials Project or the Crystallography Open Database and relaxing it with the learned potential PET-OMat"}, "ground_state": {"method": "r²SCAN+U+rVV10", "program": "dft", "energy_above_hull_meV_per_atom": 0}, "notes_on_the_results": {"notes": ["By their coarse meshes of k-points, the list's energies can be several meV off.", "Spins are opposed in all of the Fe–Fe pairs at 5.71 Å and in none at 6.02 Å. The spins form alternating (001) layers, 5.7 Å apart.", "This is the lowest state found from 12 collinear starts. The list's distances and energies, per Fe, are from rougher runs with fewer k-points, on the structure relaxed from parallel spins. With the two compared states relaxed and with the full k-points, this state lies 4.3 meV per Fe below parallel spins. The list leaves out further states, from −2.2 up."]}}